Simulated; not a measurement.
{"formula": "Rb4PbNp3O12", "space_group": "Im-3m", "property": "Bader charges", "method": {"name": "r²SCAN+U (U = 1 eV on Np), with Bader's analysis of the density", "program": "our DFT code", "known_error": "In our tests on over 100 crystals, our DFT code's and VASP's mean charges of an element differed by 0.01 e in the median, and by about 0.3 e at most, in perchlorates, where our DFT code's match a calculation with all the electrons."}, "notes": ["Sites are numbered by element in the order of the structure's list, and are given only where an element's atoms differ by 0.05 e or more.", "A Bader charge is not an oxidation state: in a salt it's usually smaller, and in an alloy it also counts how the atoms share the space.", "Our own script averages the atoms' charges, and gives any maximum of the density on a bond between two like atoms of a non-metal or metalloid to those atoms.", "The values leave out spin–orbit coupling.", "The remaining notes are on the crystal's structure and ground state.", "The ground state's moments on neptunium are the spins alone, without the orbital moments that spin–orbit coupling brings. The real moments on neptunium, and their order, may be quite different, or they may vanish.", "With spin–orbit coupling a gap in r²SCAN+U is usually too narrow, so it needn't be nearer the real one than the gap without.", "r²SCAN+U can choose the wrong magnetic order, or give one to a crystal that really has none."], "caution": "The crystal's structure or ground state is in some doubt; see the notes after the results.", "structure": {"cell": {"a": 8.726}, "sites": [["Rb", "8c", 0.25, 0.25, 0.25], ["Pb", "2a", 0, 0, 0], ["Np", "6b", 0, 0.5, 0.5], ["O", "12d", 0.25, 0, 0.5], ["O", "12e", 0.2813, 0, 0]], "relaxed_in": "r²SCAN+U (U = 1 eV on Np)", "starting_structure": "a calculated one from the Alexandria database"}, "values": {"mean_charges_e": {"Rb": 0.86, "Pb": 1.5, "Np": 2.82, "O": -1.12}, "charges_of_unlike_sites_e": {"O1": -1.16, "O2": -1.07}, "mean_basin_volumes_Å3": {"Rb": 23.0, "Pb": 20.0, "Np": 14.1, "O": 14.8}}, "ground_state": {"method": "r²SCAN+U", "program": "our DFT code", "energy_above_hull_meV_per_atom": 0, "magnetic_order": "antiferromagnetic"}, "notes_on_the_results": {"notes": ["The remaining notes are on the crystal's structure and ground state.", "The ground state's band edges weren't searched for again with spin–orbit coupling, so its gap with that may be too wide."]}, "run_times": {"this_property": ["Our DFT code, r²SCAN+U single point with Bader charges (40 atoms, 54 k-points, spin-polarised): 50 s on 16 vCPUs (AMD EPYC)."]}}